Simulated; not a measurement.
{"formula": "Fe2MnGa", "space_group": "I4/mmm", "property": "relaxed structure and ground state", "method": {"name": "r²SCAN+D4", "program": "dft", "in_general": "The crystal is relaxed with density functional theory in a plane-wave PAW code, using r²SCAN+D4, with spin. That is r²SCAN, a meta-GGA functional, with the D4 correction for dispersion forces. DFT starts from a learned potential's guess (PET-MAD or PET-OMat) where that lies near the starting structure, and from the starting structure too where the guess goes far. A few collinear magnetic orders are tried wherever a moment survives, and the relaxation keeps the starting symmetry unless such an order lowers it. All this is at 0 K, for perfectly ordered crystals, without zero-point energy, spin–orbit coupling or a Hubbard U. D4 adds an attraction between pairs of atoms, whose strength goes by their elements, their numbers of neighbours and their estimated charges, and a term for triples. For many elements the pairs' strength can change abruptly with the number of neighbours, which put steps of up to 40 meV per atom in the energies of their measured crystals as we scaled the cells. Such steps turned up with Be, Na, Mg, K, Ca, Cr, Mn, Fe, Co, Ni, Rb, Sr, Tc, Ru, Pd, In, Sn, Cs, Ba, Eu, Re, Os, Tl and Pb, though seldom with some of them. Smaller ones, of up to about 7 meV per atom, also turned up with some of the other elements, most often Mo and W.", "caveats": ["In our tests, without D4, r²SCAN made most magnetic metals' net moments too large, a few by over half. A weak moment can be several times too large, and even a large one may not be real.", "r²SCAN puts the magnetic metals Cr, Fe and Co too low in energy beside many of their compounds, so one that has been made can seem unstable, most of all where that element is among its competing phases. In our tests, the formation energies of CoSb, Co₂P, Zr₂Co, HfCo₂, FeGe, FeSi and Cr₃Si lay about 0.1 to 0.2 eV per atom above measured ones, but those of Pt's alloys with Cr or Fe (CrPt₃, FePt, FePt₃ and Fe₃Pt) lay about as far below."]}, "notes": ["r²SCAN puts the magnetic metals Cr, Fe and Co too low in energy beside many of their compounds, so one that has been made can seem unstable, most of all where that element is among its competing phases. In our tests, the formation energies of CoSb, Co₂P, Zr₂Co, HfCo₂, FeGe, FeSi and Cr₃Si lay about 0.1 to 0.2 eV per atom above measured ones, but those of Pt's alloys with Cr or Fe (CrPt₃, FePt, FePt₃ and Fe₃Pt) lay about as far below.", "In our tests, without D4, r²SCAN made most magnetic metals' net moments too large, a few by over half. A weak moment can be several times too large, and even a large one may not be real.", "The dispersion term of r²SCAN+D4 can change abruptly with an atom's number of neighbours. As we scaled measured crystals' cells, this put steps of up to 36 meV per atom in the energies of some with Mn, and of up to 39 meV per atom in the energies of some with Fe. We didn't check this crystal or its elements' references for such a step. One could make its cell and energy wrong."], "caution": "Some of these results are doubtful; see the notes after them.", "structure": {"cell": {"a": 3.614, "c": 7.713}, "sites": [["Fe", "4d", 0, 0.5, 0.25], ["Mn", "2a", 0, 0, 0], ["Ga", "2b", 0, 0, 0.5]], "relaxed_in": "r²SCAN+D4", "starting_structure": "a calculated one from the Materials Project", "before_relaxation": {"space_group": "Fm-3m", "cell": {"a": 5.693}, "sites": [["Fe", "8c", 0.25, 0.25, 0.25], ["Mn", "4a", 0, 0, 0], ["Ga", "4b", 0.5, 0.5, 0.5]]}}, "values": {"volume_Å3_per_atom": 12.59, "density_g_per_cm3": 7.79, "formation_energy_eV_per_atom": -0.066, "band_gap_eV": 0.0, "magnetic_order": "antiferromagnetic", "net_spin_moment_μB_per_formula_unit": 0.0, "largest_atomic_spin_moment_μB": 3.45}, "notes_on_the_results": {"notes": ["Relaxed Fe₂MnGa: space group I4/mmm, 4 atoms in the primitive cell, 12.59 Å³ per atom, 7.79 g/cm³", "The crystal began in space group Fm-3m with 4 atoms in the primitive cell, and lost some of that symmetry.", "Neighbours: Fe has 4 Fe at 2.56 Å, 4 Mn at 2.64 Å and 4 Ga at 2.64 Å [cuboctahedron]. Mn has 4 Ga at 2.56 Å and 8 Fe at 2.64 Å [cuboctahedron]. Ga has 4 Mn at 2.56 Å and 8 Fe at 2.64 Å [cuboctahedron]. The shortest Mn–Mn distance is 3.61 Å and Ga–Ga 3.61 Å.", "Formation energy: −0.066 eV per atom, from ferromagnetic bcc Fe (space group Im-3m), antiferromagnetic δ-Mn (space group Im-3m, not its usual form) and α-Ga (space group Cmce).", "Magnetism: antiferromagnetic, with no net moment. Spins are parallel out to 2.56 Å, and opposed in half of the Fe–Mn pairs at 2.64 Å and in none of the Fe–Fe pairs at 3.61 Å. The spins form (001) layers 1.9 Å apart, two up and two down. In the usual cubic axes of the undistorted crystal, they are (100) layers. The moments within atomic spheres, whose radii are about 0.4 of each atom's shortest bond and so grow with it, are Fe ±2.59, Mn ±3.45, Ga ±0.04 μB.", "This is the lowest state found from 21 collinear starts. On one structure from earlier in the search, far from the final one, rougher runs with fewer k-points give the states these energies in meV per Fe or Mn atom, by the share of pairs that are opposed: this order (half of Fe–Mn at 2.64 Å and 1/3 of Fe–Fe at 3.05 Å), −96; half of Fe–Mn at 2.64 Å and 2/3 of Fe–Fe at 3.05 Å, −5.3; parallel, 0; Fe opposed to Mn (all of Fe–Mn at 2.64 Å and none of Fe–Fe at 3.05 Å), +6.6. With each relaxed and with the full k-points, this state lies 149 meV per Fe or Mn atom below parallel spins. The list leaves out further states, from +3.5 up.", "By our own fit to the orders' energies, the couplings compete. So a non-collinear order, which this search leaves out, may be lower.", "A start with parallel spins that is relaxed from this order's structure ends 3.6 meV per Fe or Mn atom above it. So the larger difference holds a change of structure, and isn't counted as a coupling of the spins.", "Band gap (r²SCAN+D4): none, so it is a metal. The density of states at the Fermi level, averaged over about 0.1 eV, is 0.84 per eV per atom."], "on_the_method": {"caveats": ["By our own fit to the orders' energies, the couplings compete. So a non-collinear order, which this search leaves out, may be lower."]}}, "run_times": {"this_calculation": ["The learned potential PET-OMat, first guess at the structure, which DFT may not use (4 atoms): 9 s on 4 vCPUs (AMD EPYC).", "r²SCAN+D4 single point, 23 runs: from 3 s (4 atoms, 6×6×6 k-mesh, spin-polarised) to 19 s (8 atoms, 968 k-points, spin-polarised) on 4 vCPUs (AMD EPYC), summing to 2.9 min.", "r²SCAN+D4 relaxation, 2 runs (4 atoms, 9×9×9 k-mesh, spin-polarised, 6 steps): 6 to 8 s each on 4 vCPUs (AMD EPYC).", "r²SCAN+D4 relaxation, 7 runs (spin-polarised): from 5 s (8 atoms, 384 k-points, 2 steps) to 72 s (8 atoms, 384 k-points, 9 steps) on 16 vCPUs, summing to 2.6 min.", "r²SCAN+D4 single point, 4 runs (8 atoms, spin-polarised, light settings): from 8 s (432 k-points) to 14 s (256 k-points) on 4 vCPUs (AMD EPYC), summing to 45 s.", "r²SCAN+D4 single point with band energies (8 atoms, 968 k-points, bands at 205 k-points, spin-polarised): 15 s on 16 vCPUs (AMD EPYC).", "Together these used 62 vCPU-minutes."]}}